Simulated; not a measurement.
{"material": "amorphous SiO₂/largely crystalline HfO₂ with an oxide layer of 50% Sc and 50% Zr", "family": "dipole layers between amorphous silica and largely crystalline hafnia", "design": {"dopant": "Sc", "codopant": "Zr", "share": 50}, "added_cations_1e14_per_cm2": {"Sc": 3.63, "Zr": 3.63}, "method": "Learned potentials made this structure. NEP89 quenched the two films, and PET-MAD relaxed them, and then, with every mass set to 25 u, melted the middle of the stack at 5000 K, held it at 3200 K for 4.5 ps, cooled it to 1400 K in 9 ps and then to 100 K, and relaxed it. r²SCAN at 500 eV (PAW, Γ point, dipole correction) then relaxed it for up to 12 steps, towards 0.12 eV/Å. Atoms tagged 0 stayed where the potentials put them, and those tagged 2 moved as one body. The undoped stacks' and crystalline oxides' values were calculated beforehand in the DFT code, with the same PAW files. A threshold shift is the vacuum step of a blank, which is the same stack with a layer of HfO₂, less this stack's.", "check_against_measurements": "This method missed its check: for six elements, differences between mean shifts were 0.32 V off, where 0.25 was allowed and predicting no change gives 0.44. That supports a large change's direction, and not its size. The other quantities are unchecked. Measured with Sc alone, in other stacks: −0.05 V for a whole film of its oxide, with fixed charge taken out (Adachi et al., ECS Transactions 11(4), 157, 2007). No measured shift was compared for Zr.", "limits": "There is no silicon channel, gate metal or fixed charge, and the layer was put at the interface by hand. The potentials have no explicit long-range electrostatics. PET-MAD's energies favour large dipoles more than r²SCAN's do, so it probably exaggerates differences between layers. The slab's free faces can set its gap. The melt's height is fixed by an assumed volume for each oxide, which the added thickness mostly repeats.", "note": "This is one small glass. Its step scatters from glass to glass by 0.6 to 1.2 V, depending on the layer, so only the mean of many is a prediction. A state's shares are as the DFT code divides it among the atoms, and another division would give other shares.", "zero_of_the_shifts": "The blank only adds HfO₂ to HfO₂, which should shift nothing, yet its vacuum step lies 0.26 ± 0.05 V from that of the stack with no layer, for an unknown cause. So the zero of these shifts is unsure by about that much, and those from the blank were mostly more negative than the measured ones. This layer's mean shift is negative from the blank and positive from the stack with no layer, so the calculation doesn't show which way it moves a threshold.", "threshold_shift_of_all_cells_V": {"mean": -0.01, "standard_error": 0.059, "cells": 127, "mean_from_the_stack_with_no_layer": 0.251}, "r2SCAN": {"vacuum_step_hafnia_less_silica_eV": -1.984, "slab_gap_eV": 4.259, "highest_filled_state_shares": {"O": 0.95, "Si": 0.01, "Hf": 0.02, "Zr": 0.02, "Sc": 0.01}, "lowest_empty_state_shares": {"O": 0.39, "Si": 0.0, "Hf": 0.6, "Zr": 0.0, "Sc": 0.0}, "threshold_shift_V": 0.569, "largest_force_left_eV_per_angstrom": 0.105, "dopants": {"Sc": {"effective_coordination_number": 5.11, "oxygen_bond_angstrom": 2.067, "share_of_its_oxygens_on_Si": 0.16, "share_of_its_oxygens_on_Hf": 0.74}, "Zr": {"effective_coordination_number": 5.49, "oxygen_bond_angstrom": 2.096, "share_of_its_oxygens_on_Si": 0.19, "share_of_its_oxygens_on_Hf": 0.76}}, "Si_O_Si_bridges": 44, "oxygens_on_one_Si": 8, "O_O_bonds": 0}, "structure_from_the_learned_potentials": {"cell_angstrom": [10.5, 10.5, 29.0], "elements": "O O O O O Si Si O Si Si Si O Si Si O O O Si O Si Si O O Si Si Si O O O O O Si O O O O O O O O Si O O O Si O O O O O O O O Si O O O Si Si O Si Si Si O Si O Si O O O O O Hf O O O Hf O Hf O O O O O O O Hf O O O Hf Hf O O O O Hf O O O O O O Hf Hf O Hf O Hf O O Hf O O Hf Hf O O Hf O Hf O Hf O Hf O Hf O O Hf O Hf O O Hf O O O O O O O Hf Hf O Zr Sc O Sc Zr O O O O O O O Zr Sc O Zr Sc O O O O", "tags": "1010110000001111001011010011000100110011101000010101110010110100101101102112222212121122122122212121111111122221112221122112111222121212212112111111111111111111111111", "positions_angstrom": [[9.52, 7.401, 10.318], [6.463, 9.793, 5.309], [8.266, 6.012, 12.218], [7.145, 3.904, 5.69], [6.943, 3.767, 11.731], [9.316, 0.81, 9.057], [5.062, 9.721, 6.147], [4.737, 3.018, 6.233], [2.286, 0.317, 6.227], [1.471, 7.931, 7.496], [6.609, 5.971, 8.582], [3.157, 4.156, 7.963], [1.931, 5.427, 12.03], [9.49, 6.015, 11.156], [1.225, 8.152, 9.087], [5.516, 2.264, 13.511], [5.326, 6.929, 8.208], [5.747, 4.28, 6.425], [2.549, 6.882, 12.474], [3.699, 2.698, 7.423], [0.109, 8.602, 10.17], [4.588, 2.898, 11.157], [3.79, 0.089, 5.591], [5.94, 2.538, 11.97], [8.681, 3.822, 6.258], [6.807, 9.943, 8.577], [9.878, 9.995, 9.816], [2.372, 9.474, 13.469], [4.597, 8.189, 6.038], [6.177, 4.528, 7.976], [0.676, 4.201, 8.602], [3.869, 1.883, 10.123], [8.748, 3.639, 7.878], [8.982, 10.395, 5.37], [2.116, 4.316, 13.17], [6.626, 5.926, 10.192], [1.889, 9.407, 6.939], [8.011, 6.479, 7.862], [9.75, 2.191, 9.797], [7.698, 0.767, 8.936], [2.15, 4.019, 9.276], [4.516, 2.015, 8.642], [6.532, 1.125, 11.436], [9.978, 0.842, 7.586], [9.97, 1.032, 5.971], [5.452, 10.163, 7.687], [8.366, 7.775, 5.547], [2.362, 2.507, 9.923], [2.732, 6.909, 7.244], [0.843, 8.764, 11.592], [0.962, 0.732, 5.363], [9.292, 0.837, 17.996], [4.141, 0.371, 10.69], [1.626, 8.148, 12.867], [9.45, 2.54, 5.611], [2.49, 1.681, 7.1], [5.855, 5.892, 12.886], [7.912, 9.303, 5.888], [5.613, 10.282, 11.221], [6.307, 9.387, 10.025], [9.066, 6.73, 6.602], [6.824, 5.393, 11.709], [4.341, 6.862, 6.898], [4.889, 5.607, 5.993], [6.256, 2.532, 14.928], [9.337, 5.275, 5.92], [9.729, 3.672, 9.138], [7.539, 1.535, 15.195], [0.046, 7.358, 6.932], [2.403, 5.056, 10.504], [9.209, 4.759, 10.19], [7.828, 9.237, 7.522], [9.647, 9.482, 22.151], [9.453, 2.48, 20.032], [4.444, 4.281, 18.107], [0.26, 0.732, 21.871], [6.979, 7.732, 23.242], [5.827, 2.482, 23.681], [4.388, 2.48, 22.161], [3.019, 9.474, 23.623], [9.38, 9.427, 19.896], [0.575, 5.982, 23.687], [4.176, 0.734, 18.002], [5.828, 5.985, 23.681], [8.602, 5.677, 15.753], [4.259, 2.458, 20.028], [6.98, 4.233, 23.247], [3.018, 5.977, 23.635], [3.823, 9.442, 19.939], [0.261, 4.23, 21.874], [9.645, 2.482, 22.153], [2.867, 7.604, 19.626], [2.982, 0.73, 21.676], [5.508, 4.23, 21.865], [3.019, 2.473, 23.64], [4.256, 6.091, 20.013], [9.646, 5.982, 22.15], [9.702, 3.687, 14.185], [0.576, 2.48, 23.691], [7.71, 7.897, 14.705], [0.327, 2.829, 16.351], [1.346, 9.533, 16.267], [6.802, 9.533, 19.663], [0.998, 3.21, 14.459], [8.145, 4.15, 19.452], [9.269, 7.695, 17.841], [7.735, 9.983, 14.894], [5.509, 7.728, 21.855], [4.39, 5.978, 22.16], [2.985, 7.718, 21.675], [8.266, 2.486, 23.619], [7.952, 7.749, 19.464], [0.795, 6.412, 16.398], [7.242, 3.666, 17.568], [1.728, 7.728, 23.26], [1.726, 4.227, 23.267], [8.235, 4.232, 21.662], [1.899, 2.762, 19.195], [5.423, 6.135, 18.007], [8.235, 0.736, 21.662], [6.976, 0.733, 23.244], [9.382, 6.056, 20.025], [5.562, 9.67, 17.863], [8.267, 9.483, 23.611], [2.948, 0.866, 19.54], [1.805, 5.738, 19.335], [7.974, 0.757, 19.544], [2.983, 4.22, 21.683], [0.577, 9.48, 23.688], [4.392, 9.478, 22.153], [7.027, 3.967, 14.804], [1.728, 0.728, 23.262], [9.134, 10.271, 13.551], [0.263, 7.733, 21.866], [3.12, 4.244, 19.605], [5.828, 9.482, 23.674], [8.267, 5.986, 23.614], [1.217, 0.394, 18.745], [8.238, 7.73, 21.659], [5.699, 9.723, 15.756], [9.377, 9.563, 15.988], [5.506, 0.732, 21.859], [5.566, 2.48, 18.061], [6.806, 6.034, 14.661], [0.498, 7.951, 14.08], [2.274, 7.759, 16.404], [0.092, 6.126, 18.368], [3.608, 7.739, 15.029], [9.549, 7.395, 15.591], [10.371, 9.595, 17.958], [6.947, 5.842, 19.35], [3.871, 7.605, 17.833], [5.494, 9.508, 12.629], [5.544, 5.979, 16.08], [9.672, 4.273, 18.052], [6.895, 2.499, 19.746], [6.728, 0.748, 17.843], [0.416, 10.152, 14.411], [4.331, 9.324, 14.219], [0.345, 5.787, 11.962], [8.808, 3.702, 16.039], [0.178, 2.304, 18.349], [6.534, 7.86, 17.905], [1.202, 1.378, 13.966], [5.177, 2.456, 16.092], [1.305, 8.105, 18.515]]}, "structure_after_r2SCAN": {"cell_angstrom": [10.5, 10.5, 29.0], "elements": "O O O O O Si Si O Si Si Si O Si Si O O O Si O Si Si O O Si Si Si O O O O O Si O O O O O O O O Si O O O Si O O O O O O O O Si O O O Si Si O Si Si Si O Si O Si O O O O O Hf O O O Hf O Hf O O O O O O O Hf O O O Hf Hf O O O O Hf O O O O O O Hf Hf O Hf O Hf O O Hf O O Hf Hf O O Hf O Hf O Hf O Hf O Hf O O Hf O Hf O O Hf O O O O O O O Hf Hf O Zr Sc O Sc Zr O O O O O O O Zr Sc O Zr Sc O O O O", "tags": "1010110000001111001011010011000100110011101000010101110010110100101101102112222212121122122122212121111111122221112221122112111222121212212112111111111111111111111111", "positions_angstrom": [[9.567, 7.457, 10.377], [6.463, 9.793, 5.309], [8.342, 6.038, 12.237], [7.145, 3.904, 5.69], [7.009, 3.834, 11.651], [9.286, 0.84, 9.041], [5.062, 9.721, 6.147], [4.737, 3.018, 6.233], [2.286, 0.317, 6.227], [1.471, 7.931, 7.496], [6.609, 5.971, 8.582], [3.157, 4.156, 7.963], [2.065, 5.621, 11.937], [9.578, 6.054, 11.175], [1.223, 8.178, 9.08], [5.779, 2.319, 13.488], [5.326, 6.929, 8.208], [5.747, 4.28, 6.425], [2.67, 7.104, 12.28], [3.699, 2.698, 7.423], [0.122, 8.672, 10.157], [4.627, 2.922, 11.181], [3.79, 0.089, 5.591], [6.035, 2.593, 11.907], [8.681, 3.822, 6.258], [6.807, 9.943, 8.577], [9.825, 10.018, 9.792], [2.577, 9.732, 13.274], [4.597, 8.189, 6.038], [6.177, 4.528, 7.976], [0.676, 4.201, 8.602], [3.892, 1.921, 10.136], [8.748, 3.639, 7.878], [8.982, 10.395, 5.37], [2.392, 4.582, 13.107], [6.692, 5.985, 10.178], [1.889, 9.407, 6.939], [8.011, 6.479, 7.862], [9.728, 2.211, 9.8], [7.671, 0.8, 8.888], [2.157, 4.052, 9.265], [4.516, 2.015, 8.642], [6.593, 1.192, 11.326], [9.978, 0.842, 7.586], [9.97, 1.032, 5.971], [5.452, 10.163, 7.687], [8.366, 7.775, 5.547], [2.388, 2.564, 9.963], [2.732, 6.909, 7.244], [0.907, 8.963, 11.53], [0.962, 0.732, 5.363], [9.615, 1.228, 17.836], [4.182, 0.407, 10.693], [1.821, 8.393, 12.736], [9.45, 2.54, 5.611], [2.49, 1.681, 7.1], [5.933, 6.018, 12.829], [7.912, 9.303, 5.888], [5.672, 10.345, 11.181], [6.336, 9.391, 10.026], [9.066, 6.73, 6.602], [6.887, 5.451, 11.681], [4.341, 6.862, 6.898], [4.889, 5.607, 5.993], [6.543, 2.807, 14.837], [9.337, 5.275, 5.92], [9.729, 3.693, 9.141], [7.853, 1.868, 15.175], [0.046, 7.358, 6.932], [2.446, 5.162, 10.415], [9.274, 4.803, 10.207], [7.828, 9.237, 7.522], [10.01, 9.879, 22.003], [9.812, 2.866, 19.891], [4.788, 4.674, 17.976], [0.622, 1.129, 21.723], [7.341, 8.129, 23.094], [6.19, 2.879, 23.533], [4.75, 2.877, 22.013], [3.382, 9.871, 23.475], [9.734, 9.816, 19.743], [0.937, 6.38, 23.539], [4.471, 1.139, 17.862], [6.19, 6.382, 23.533], [8.899, 5.941, 15.527], [4.606, 2.852, 19.888], [7.342, 4.63, 23.099], [3.38, 6.374, 23.487], [4.21, 9.828, 19.752], [0.623, 4.628, 21.726], [10.007, 2.88, 22.006], [3.203, 7.988, 19.475], [3.344, 1.128, 21.528], [5.87, 4.627, 21.717], [3.381, 2.87, 23.492], [4.604, 6.486, 19.874], [10.008, 6.38, 22.002], [9.94, 3.833, 14.023], [0.938, 2.877, 23.543], [7.98, 8.203, 14.598], [0.648, 3.192, 16.215], [1.632, 9.85, 16.104], [7.152, 9.909, 19.577], [1.252, 3.436, 14.313], [8.484, 4.525, 19.305], [9.582, 8.045, 17.697], [7.974, 10.276, 14.816], [5.871, 8.126, 21.708], [4.753, 6.375, 22.012], [3.347, 8.115, 21.527], [8.629, 2.883, 23.471], [8.29, 8.127, 19.33], [1.077, 6.738, 16.289], [7.567, 4.021, 17.439], [2.09, 8.125, 23.112], [2.088, 4.624, 23.119], [8.598, 4.629, 21.514], [2.257, 3.149, 19.029], [5.764, 6.526, 17.864], [8.597, 1.133, 21.514], [7.338, 1.13, 23.096], [9.725, 6.443, 19.894], [5.837, 10.046, 17.824], [8.629, 9.88, 23.464], [3.265, 1.272, 19.391], [2.156, 6.126, 19.206], [8.317, 1.138, 19.406], [3.345, 4.617, 21.535], [0.939, 9.877, 23.54], [4.754, 9.876, 22.005], [7.277, 4.245, 14.635], [2.09, 1.125, 23.114], [9.319, 10.576, 13.427], [0.626, 8.13, 21.718], [3.471, 4.634, 19.461], [6.19, 9.879, 23.526], [8.63, 6.383, 23.466], [1.543, 0.77, 18.599], [8.6, 8.127, 21.511], [5.951, 10.082, 15.695], [9.64, 9.9, 15.862], [5.868, 1.129, 21.711], [5.888, 2.862, 17.956], [7.086, 6.327, 14.467], [0.743, 8.214, 13.998], [2.547, 8.079, 16.279], [0.429, 6.476, 18.253], [3.861, 8.078, 14.893], [9.801, 7.68, 15.508], [10.695, 9.975, 17.802], [7.296, 6.218, 19.202], [4.183, 7.962, 17.681], [5.634, 9.633, 12.619], [5.908, 6.348, 15.954], [9.995, 4.641, 17.904], [7.244, 2.885, 19.637], [7.024, 1.111, 17.768], [0.621, 10.411, 14.235], [4.498, 9.736, 14.191], [0.453, 5.872, 11.959], [9.085, 3.969, 15.877], [0.516, 2.689, 18.207], [6.85, 8.258, 17.808], [1.481, 1.605, 13.843], [5.469, 2.812, 16.005], [1.62, 8.474, 18.384]]}, "run_times": ["melt and quench of 2 cells with the learned potential PET-MAD, 64 runs (166 atoms): 2,042 to 5,586 s each on 4 vCPUs (AMD EPYC, Intel Xeon).", "r²SCAN relaxation, 128 runs (166 atoms): 121 to 901 s each on 16 vCPUs (AMD EPYC, Intel Xeon).", "HSE06 single point, 4 runs (166 atoms): 577 to 1,641 s each on 16 vCPUs (AMD EPYC, Intel Xeon)."]}